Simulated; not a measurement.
{"formula": "Ca8Pt2Ge", "space_group": "Cm", "property": "electric field gradients and quadrupole couplings", "method": {"name": "r²SCAN", "program": "dft", "known_error": "These runs use's own PAW data, which differ from the ground state's."}, "notes": ["The gradients are for atoms at rest. Vzz is the tensor's principal value of largest size. A coupling is the size of eQVzz/h, for the isotope's tabulated quadrupole moment Q (Stone, IAEA, INDC(NDS)-0833, 2021). A site's number counts its element's sites in the structure's order.", "Spin–orbit coupling is left out, which can move the gradients at and beside Pt. In our tests it moved some heavy elements' by next to nothing, and Bi's in Bi₂Se₃ by over half.", "We haven't compared a gradient at Pt with measurement, so the known error doesn't cover it."], "caution": "Some of these results are doubtful; see the notes after them.", "values": {"sites": {"Ca1": {"Vzz_1e21_V_per_m2": 2.47, "asymmetry": 0.44, "isotope": "43Ca", "quadrupole_coupling_size_MHz": 2.44, "highest_NQR_line_MHz": 0.512}, "Ca2": {"Vzz_1e21_V_per_m2": 2.96, "asymmetry": 0.51, "isotope": "43Ca", "quadrupole_coupling_size_MHz": 2.92, "highest_NQR_line_MHz": 0.609}, "Ca3": {"Vzz_1e21_V_per_m2": 3.15, "asymmetry": 0.69, "isotope": "43Ca", "quadrupole_coupling_size_MHz": 3.1, "highest_NQR_line_MHz": 0.632}, "Ca4": {"Vzz_1e21_V_per_m2": 2.16, "asymmetry": 0.79, "isotope": "43Ca", "quadrupole_coupling_size_MHz": 2.13, "highest_NQR_line_MHz": 0.425}, "Ca5": {"Vzz_1e21_V_per_m2": 4.16, "asymmetry": 0.37, "isotope": "43Ca", "quadrupole_coupling_size_MHz": 4.1, "highest_NQR_line_MHz": 0.866}, "Pt": {"Vzz_1e21_V_per_m2": -13.1, "asymmetry": 0.41, "Vzz_axis": "at 69° to its shortest bond (to Ca)"}, "Ge": {"Vzz_1e21_V_per_m2": 9.45, "asymmetry": 0.4, "isotope": "73Ge", "quadrupole_coupling_size_MHz": 44.8, "highest_NQR_line_MHz": 7.36}}}, "structure": {"cell": {"a": 8.967, "b": 13.162, "c": 5.817, "beta": 105.24}, "sites": [["Ca", "2a", 0, 0, 0], ["Ca", "2a", 0.2653, 0, 0.6104], ["Ca", "4b", 0.128, 0.2692, 0.8019], ["Ca", "4b", 0.3315, 0.3661, 0.3772], ["Ca", "4b", 0.4337, 0.134, 0.2019], ["Pt", "4b", 0.1362, 0.1855, 0.3074], ["Ge", "2a", 0.6305, 0, 0.9242]], "relaxed_in": "r²SCAN", "starting_structure": "a calculated one from the Alexandria database"}, "ground_state": {"method": "r²SCAN", "program": "dft", "energy_above_hull_meV_per_atom": 107, "magnetic_order": "none"}, "notes_on_the_results": {"notes": ["By Löwdin's projections in the DFT code, Pt's d orbitals hold 9.18 electrons, and dxy + dx²−y² − (dxz + dyz)/2 − dz² is −0.02, with z along the axis of Vzz. These counts move charge from anions to cations, so they compare only between sites with like neighbours, and to about 0.03 electron. A positive imbalance makes Vzz more positive, but uneven p orbitals, which aren't counted, often outweigh it.", "The gradient at Pt is what is left of large parts that cancel.", "At Ca1, Ca2, Ca3, Ca4, Ca5 and Ge, a coarser mesh of k-points may change the gradient by up to a quarter, or by 0.04 × 10²¹ V/m² where it is small."]}, "run_times": {"this_property": ["r²SCAN single point with electric field gradients (11 atoms, 640 k-points): 6.6 min on 4 vCPUs (Intel Xeon).", "r²SCAN single point with electric field gradients on a coarser k-mesh as a check (11 atoms, 324 k-points): 7.0 min on 4 vCPUs (Intel Xeon).", "r²SCAN single point (11 atoms, 324 k-points): 32 s on 16 vCPUs (AMD EPYC).", "Together these used 63 vCPU-minutes."]}}